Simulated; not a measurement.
{"formula": "Ca2WO5", "space_group": "Pnma", "property": "band gap", "method": {"name": "HSE06, without phonons or spin–orbit coupling, but for the values that name the coupling", "program": "dft"}, "notes": ["The change that spin–orbit coupling makes to the gap is from HSE06 made self-consistent with it.", "Coordinates of k are in the reciprocal axes of the conventional cell."], "caution": "The crystal's structure or ground state is in some doubt; see the notes after the results.", "values": {"band_gap_eV": 4.15, "gap_type": "indirect", "valence_top_at": "zone-boundary point k = (0.5, 0, 0.5)", "conduction_bottom_at": "Γ", "least_direct_gap_eV": 4.19, "least_direct_gap_at": "Γ", "band_gap_with_spin_orbit_eV": 4.12, "least_direct_gap_with_spin_orbit_eV": 4.15}, "structure": {"cell": {"a": 7.153, "b": 5.38, "c": 10.521}, "sites": [["Ca", "4c", 0.001, 0.25, 0.2317], ["Ca", "4c", 0.1579, 0.25, 0.5799], ["W", "4c", 0.1886, 0.25, 0.9384], ["O", "4a", 0, 0, 0], ["O", "4c", 0.062, 0.25, 0.7858], ["O", "4c", 0.2712, 0.25, 0.1181], ["O", "8d", 0.1469, 0.4996, 0.3985]], "relaxed_in": "r²SCAN", "starting_structure": "a calculated one from the Alexandria database"}, "ground_state": {"method": "r²SCAN", "program": "dft", "energy_above_hull_meV_per_atom": 68, "band_gap_eV": 3.15, "band_gap_with_spin_orbit_eV": 3.11, "magnetic_order": "none"}, "notes_on_the_results": {"notes": ["The remaining notes are on the crystal's structure and ground state.", "Another structure of this formula, one from the Materials Project in space group P2_1/c, lies 27 meV per atom below the crystal."], "on_the_method": {"known_error": "In our tests on 35 oxides of early transition metals to which it gave over 4 eV, HSE06's gap was always wider than the measured one, mostly an edge of absorption, by 1.0 eV on average."}}, "run_times": {"this_property": ["HSE06 single point with band energies, 2 runs (32 atoms): 19 s (12 k-points, bands at 1 k-point) and 31 s (18 k-points, bands at 6 k-points) on 16 vCPUs (AMD EPYC).", "HSE06+SOC single point with band energies (32 atoms, 12 k-points, bands at 1 k-point): 98 s on 32 vCPUs (Intel Xeon).", "Together these used 66 vCPU-minutes."]}}